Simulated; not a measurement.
{"formula": "Ba2Ir3As4", "space_group": "Fmmm", "property": "Mössbauer parameters", "of": {"nucleus": "193Ir"}, "method": {"name": "r²SCAN", "program": "dft", "known_error": "These runs use's own PAW data, which differ from the ground state's."}, "notes": ["Spin–orbit coupling is left out, which can move the gradients at and beside Ir. In our tests it moved some heavy elements' by next to nothing, and Bi's in Bi₂Se₃ by over half."], "structure": {"cell": {"a": 5.91, "b": 10.12, "c": 14.246}, "sites": [["Ba", "8i", 0, 0, 0.3576], ["Ir", "4a", 0, 0, 0], ["Ir", "8e", 0.25, 0.25, 0], ["As", "16m", 0, 0.1649, 0.1267]], "relaxed_in": "r²SCAN", "starting_structure": "a calculated one from the Alexandria database"}, "values": {"sites": {"Ir1": {"isomer_shift_mm_per_s": -0.41, "quadrupole_splitting_mm_per_s": -4.0, "Vzz_1e21_V_per_m2": -25.9, "asymmetry": 0.06, "Vzz_axis": "along c"}, "Ir2": {"isomer_shift_mm_per_s": -0.62, "quadrupole_splitting_mm_per_s": -2.38, "Vzz_1e21_V_per_m2": -15.1, "asymmetry": 0.38, "Vzz_axis": "along c"}}, "mean_isomer_shift_mm_per_s": -0.55}, "ground_state": {"method": "r²SCAN", "program": "dft", "energy_above_hull_meV_per_atom": 80, "magnetic_order": "none"}, "notes_on_the_results": {"notes": ["The parameters are for atoms at rest. Velocities are for the γ ray of 73 keV. The splitting has the sign of eQVzz, for the ground level's tabulated quadrupole moment Q of +751 mb (Stone, IAEA, INDC(NDS)-0833, 2021). A site's number counts its element's sites in the structure's order.", "By Löwdin's projections in the DFT code, Ir1's d orbitals hold 7.98 electrons, and dxy + dx²−y² − (dxz + dyz)/2 − dz² is +0.01, with z along the axis of Vzz; Ir2's d orbitals hold 7.98 electrons, and dxy + dx²−y² − (dxz + dyz)/2 − dz² is +0.08, with z along the axis of Vzz. These counts move charge from anions to cations, so they compare only between sites with like neighbours, and to about 0.03 electron. A positive imbalance makes Vzz more positive, but uneven p orbitals, which aren't counted, often outweigh it.", "The isomer shift is against Ir metal, from the density at the nucleus by a straight line that is fitted to the measured shifts of 7 sites. So few sites make the known error itself unsure, and five of them are complex ions, which we calculated in salts of our own choice."]}, "run_times": {"this_property": ["r²SCAN single point with electric field gradients (9 atoms, 1,920 k-points): 1.8 min on 4 vCPUs (Intel Xeon).", "r²SCAN single point with electric field gradients on a coarser k-mesh as a check (9 atoms, 1,024 k-points): 98 s on 4 vCPUs (Intel Xeon).", "r²SCAN single point (9 atoms, 448 k-points): 65 s on 4 vCPUs (Intel Xeon).", "Together these used 18 vCPU-minutes."]}}